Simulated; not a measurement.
{"step": "Pt(Cp)* + O* → Pt(cyclo[CCHCHCHCH])* + OH*", "abbreviations": {"Cp": "cyclopentadienyl, C5H5"}, "face": "Pt(111)", "about": "Part of a network of reactions for the thermal atomic layer deposition of Pt on itself. The slab was cut from the crystal at rev-vdW-DF2's lattice (a = 3.954 Å), and is 6.8 Å thick, with its lowest 50% of atoms held. In rev-vdW-DF2's tests of this slab with Cl, CO and an adatom, a finer k-mesh than the energies' moved an energy of adsorption by up to 0.02 eV (1.5%), a wider cell (where the site was the same) by 0.03 eV (1.7%), and more held layers by 0.04 eV (2.7%), where the percentages are of those energies' mean size.", "method": "Plane-wave PAW DFT in our DFT code. rev-vdW-DF2 made the structures and vibrations, from starts that learned potentials proposed, and r²SCAN+rVV10, optB88-vdW and RPBE are single points on those structures. optB88-vdW is close kin to rev-vdW-DF2, so their agreement shows little, and RPBE has no dispersion, so it binds large fragments too weakly. A star marks what is adsorbed. Each fragment is alone in its cell on a clean face, where a film that grows is crowded and rough. Energies are electronic, with no zero-point energy unless they say so. The slab is Pt76, with its lowest 38 atoms held, in a cell of 1.29 nm² by 25 Å, with a dipole correction. Its k-mesh is 2×2 shifted for structures and 3×3 shifted for energies, which are extrapolated from a Gaussian smearing of 0.2 eV. Each energy had a search for lower electronic states. rev-vdW-DF2's also tested for a magnet, and the other methods have spin only where it found one. Wavenumbers are with the slab held still, so by the reduced mass the stretch of a bond to one of its atoms is too low, by up to about half where that atom is much the lighter. Reactants and products are each at their lowest found, and apart, from runs that aren't among those timed here. Atoms count as bonded within 1.22 times the sum of their covalent radii plus 0.1 Å, and hollows of different stacking aren't told apart.", "search": "The learned potential PET-MAD began 18 scans and 40 guesses with the bonds half made, and refined the lowest, which it also tried at 24 other places. Another learned potential climbed from 32 copies of the lowest tops. DFT tried 2 of the lowest paths, and a lower one may exist. Moves between sites and conformers are taken to be faster than the step. One calculator jumped between all these structures, which is the likely cause of any warning on its trajectory's energy.", "known_errors": ["Against 15 barriers of small molecules on Ru, Rh, Ir and NiAl, derived from measurements (three are those of functionals that match molecular beams, one of them RPBE), the mean absolute error was 0.41 eV (46% of the mean size) in rev-vdW-DF2, 0.50 (55%) in r²SCAN+rVV10, 0.35 (39%) in optB88-vdW and 0.16 (18%) in RPBE. On average rev-vdW-DF2 put the 7 from the gas 0.56 eV (77%) too low, the 5 splittings on the surface 0.29 eV (31%) too low and the 3 recombinations 0.28 eV (22%) too high. In rev-vdW-DF2, 29 differences between them of over 0.2 eV (0.87 on average) were 58% off, and 86% had the right sign. So rev-vdW-DF2 missed our pass mark (0.2 eV and 25%, with differences under 50% off and 85% right in sign). RPBE met it. Trends between faces are barely tested. No measured case had a halogen, a precursor or a large ligand, or was on Mo or a silicide.", "In all 26 whole reactions that were checked against tabulated enthalpies (of metal halides, carbonyls and RuO₄), all four methods put the way from the gaseous precursor to the film too far uphill, by a mean 1.6 to 1.9 eV a molecule (47% to 57% of the mean size). Their spread doesn't show this error, and how it's shared among the steps is unknown.", "A random 162 steps were searched again on PET-MAD alone, about three times as hard and from another seed. In rev-vdW-DF2 its top was over 0.1 eV lower (about 14% of a typical barrier) in 24, and that much higher in 11. Only 10 of the lower ones were converged saddles that lead to the products, and those were at most 0.5 eV lower.", "As a test of the program alone, VASP made r²SCAN+rVV10 single points on the same structures for 1099 steps of smaller fragments without spin. Its barriers differed from our DFT code's by a mean 0.004 eV (0.6% of their mean size), and by at most 0.03."], "outcome": "The top is a saddle that was converged on DFT's forces, with a negative curvature along its mode. DFT relaxations from its two sides gave the structures before and after it. Those could stop at 0.05 eV/Å, so either may be a shelf and no true minimum.", "top_above_the_reactants_eV": {"rev-vdW-DF2": 1.14, "r²SCAN+rVV10": 1.19, "optB88-vdW": 1.19, "RPBE": 1.71, "range": "0.57 eV, 44% of their mean size (0.05 eV without RPBE)"}, "reaction_energy_eV": {"rev-vdW-DF2": 0.21, "r²SCAN+rVV10": 0.1, "optB88-vdW": 0.3, "RPBE": 0.93, "range": "0.83 eV, 216% of their mean size (0.20 eV without RPBE)", "signs": "agree"}, "rates": {"about": "By transition-state theory, at kT/h over the highest in free energy of the top and the two sides, with no tunnelling, diffusion or count of equivalent paths. Where two fragments meet, a constant is per site, and is to be multiplied by both coverages. The adsorbate's atoms vibrate harmonically on a rigid slab, with imaginary modes and those under 50 cm⁻¹ raised to that, which understates the entropy of what is loosely bound.", "°C": [200, 300, 400], "forward": {"rev-vdW-DF2_zero_point_change_to_the_top_eV": -0.17, "rev-vdW-DF2_prefactor_over_the_top_at_300_°C_per_s": "3.7e+11", "log10_rate_constant_per_s": {"rev-vdW-DF2": [1.2, 3.0, 4.3], "r²SCAN+rVV10": [0.7, 2.6, 4.0], "optB88-vdW": [0.7, 2.6, 4.0], "RPBE": [-4.9, -2.0, 0.0], "range": [6.1, 5.0, 4.3], "range_without_RPBE": [0.5, 0.4, 0.3]}}, "backward": {"rev-vdW-DF2_zero_point_change_to_the_top_eV": -0.13, "rev-vdW-DF2_prefactor_over_the_top_at_300_°C_per_s": "4.2e+12", "log10_rate_constant_per_s": {"rev-vdW-DF2": [4.1, 5.6, 6.6], "r²SCAN+rVV10": [2.4, 4.2, 5.5], "optB88-vdW": [4.6, 6.0, 7.0], "RPBE": [5.7, 6.9, 7.8], "range": [3.3, 2.7, 2.3], "range_without_RPBE": [2.2, 1.8, 1.5]}}}, "in_rev-vdW-DF2": {"apart": {"Pt(Cp)*": "Pt to 3 Pt", "O*": "O to 3 Pt", "Pt(cyclo[CCHCHCHCH])*": "Pt to 3 Pt; C to 1 Pt (×5)", "OH*": "O to 2 Pt"}, "along_the_path": {"before": {"eV_against_the_top_on_the_structures_mesh": -0.51, "parting_C6–H7_Å": 1.1, "forming_H7–O12_Å": 2.56, "bonded": "Pt to 3 Pt; C to 1 Pt (×2); O to 3 Pt"}, "top": {"eV_against_the_top_on_the_structures_mesh": 0.0, "parting_C6–H7_Å": 1.33, "forming_H7–O12_Å": 1.31, "bonded": "Pt to 3 Pt; C to 1 Pt (×2); O to 2 Pt"}, "after": {"eV_against_the_top_on_the_structures_mesh": -0.51, "parting_C6–H7_Å": 2.23, "forming_H7–O12_Å": 0.99, "bonded": "Pt to 3 Pt; C to 1 Pt (×2); O to 2 Pt"}}, "at_the_top": {"bonds_to_the_slab_Å": {"Pt1–Pt(s)": [2.54, 2.66, 2.69], "C4–Pt(s)": [2.1], "C6–Pt(s)": [2.12], "O12–Pt(s)": [2.06, 2.06]}, "own_bonds_Å": {"Pt1–C2": 2.14, "C2–C4": 1.5, "C4–C6": 1.51, "C6–H7": 1.33, "C6–C8": 1.41, "Pt1–C10": 2.2, "C2–C10": 1.45, "C8–C10": 1.44}, "bader_charge_e": -0.45, "bader_charges_e": {"Pt1": 0.09, "C2": -0.05, "C4": -0.06, "C6": -0.22, "C8": -0.01, "C10": -0.08, "O12": -0.77}, "work_function_eV": {"clean": 5.95, "with_it": 5.09}, "d_band_centre_of_the_bonded_atoms_when_clean_eV": -2.18, "largest_move_of_a_slab_atom_Å": 0.18, "wavenumbers_cm-1": "1312i 62 81 131 143 183 237 261 322 360 369 420 498 564 645 755 778 794 852 865 912 935 964 1017 1031 1102 1183 1202 1273 1301 1341 1376 2950 3061 3073 3110", "structure_Å": "Pt1 0.00 0.00 2.00; C2 0.87 1.71 2.96; H3 1.76 1.39 3.50; C4 0.91 2.93 2.09; H5 1.65 3.67 2.44; C6 -0.52 3.43 2.02; H7 -0.50 4.76 1.95; C8 -1.30 2.59 2.84; H9 -2.38 2.67 2.97; C10 -0.48 1.58 3.46; H11 -0.77 1.03 4.36; O12 -0.16 5.96 1.57; Pt(s) 1.83 -0.10 0.03; Pt(s) -0.46 -1.77 0.07; Pt(s) -0.91 1.02 -0.13; Pt(s) 1.46 2.71 0.08; Pt(s) -1.20 3.68 0.04; Pt(s) -1.45 6.62 0.11; Pt(s) 1.19 5.58 0.05"}}, "doubts": ["Some of these results are doubtful; see the notes after them."], "notes_on_the_results": {"doubts": ["Pt(cyclo[CCHCHCHCH])* has a ring that lies on the slab, and holds its Pt by only one carbon, so it's well on the way to splitting."]}, "run_times": ["a search for a fragment's poses with the learned potential PET-MAD (87 atoms): 696 s on 16 vCPUs (Intel Xeon).", "a search for a step's saddles with the learned potential PET-MAD (88 atoms): 1,053 s on 16 vCPUs (AMD EPYC).", "rev-vdW-DF2 search for a saddle and its ends in our DFT code, with the learned potential PET-MAD choosing the steps (88 atoms): 902 s on 16 vCPUs (AMD EPYC).", "rev-vdW-DF2 relaxation of a slab in our DFT code (76 atoms): 85 s on 16 vCPUs (Intel Xeon).", "rev-vdW-DF2 single point on a slab in our DFT code, with a search for lower electronic states, 3 runs (76 to 88 atoms): 26 to 662 s each on 16 vCPUs (AMD EPYC, Intel Xeon).", "r²SCAN+rVV10 single point on a slab in our DFT code, with a search for lower electronic states, 2 runs (76 to 88 atoms): 201 to 449 s each on 16 vCPUs (AMD EPYC).", "optB88-vdW single point on a slab in our DFT code, with a search for lower electronic states, 2 runs (76 to 88 atoms): 88 to 106 s each on 16 vCPUs (AMD EPYC).", "RPBE single point on a slab in our DFT code, with a search for lower electronic states, 2 runs (76 to 88 atoms): 88 to 160 s each on 16 vCPUs (Intel Xeon).", "searches for saddles and their ends with a learned potential, and not DFT (88 atoms): 15 s on one shared H100.", "rev-vdW-DF2 force constants of an adsorbate by finite differences in our DFT code, 2 runs (88 atoms): 1,148 to 1,169 s each on 16 vCPUs (AMD EPYC, Intel Xeon)."]}